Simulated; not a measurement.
{"formula": "MgZr5Zn4", "space_group": "P4/mmm", "property": "Bader charges", "method": {"name": "r²SCAN, with Bader's analysis of the density", "program": "our DFT code", "known_error": "In our tests on over 100 crystals, our DFT code's and VASP's mean charges of an element differed by 0.01 e in the median, and by about 0.3 e at most, in perchlorates, where our DFT code's match a calculation with all the electrons."}, "notes": ["Sites are numbered by element in the order of the structure's list, and are given only where an element's atoms differ by 0.05 e or more.", "A Bader charge is not an oxidation state: in a salt it's usually smaller, and in an alloy it also counts how the atoms share the space.", "Our own script averages the atoms' charges, and gives any maximum of the density on a bond between two like atoms of a non-metal or metalloid to those atoms.", "Electrons between the atoms, as in an electride, count as an atom's unless the density has a maximum there."], "caution": "Some of these results are doubtful; see the notes after them.", "values": {"mean_charges_e": {"Mg": null, "Zr": 0.72, "Zn": -1.16}, "charges_of_unlike_sites_e": {"Zr1": 1.1, "Zr2": 0.18, "Zr3": 1.08, "Zn1": -1.21, "Zn2": -1.1}, "mean_basin_volumes_Å3": {"Mg": 7.0, "Zr": 19.8, "Zn": 20.4}, "electrons_outside_the_atoms_per_formula_unit": null}, "structure": {"cell": {"a": 3.349, "c": 16.966}, "sites": [["Mg", "1a", 0, 0, 0], ["Zr", "1d", 0.5, 0.5, 0.5], ["Zr", "2h", 0.5, 0.5, 0.1113], ["Zr", "2h", 0.5, 0.5, 0.306], ["Zn", "2g", 0, 0, 0.2076], ["Zn", "2g", 0, 0, 0.4029]], "relaxed_in": "r²SCAN", "starting_structure": "a calculated one from the Alexandria database"}, "ground_state": {"method": "r²SCAN", "program": "our DFT code", "energy_above_hull_meV_per_atom": 29, "magnetic_order": "none"}, "notes_on_the_results": {"notes": ["The density has maxima away from the nuclei, whose 0.34 electrons per formula unit belong to no atom.", "Some are so faint that a small change of the density could remove them. Mg has +1.36 e with them and about +1.01 without, so its charge is not settled."]}, "run_times": {"this_property": ["Our DFT code, r²SCAN single point with Bader charges (10 atoms, 484 k-points): 47 s on 4 vCPUs (Intel Xeon)."]}}